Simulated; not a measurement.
{"formula": "Fe7Co", "space_group": "Immm", "property": "electric field gradients and quadrupole couplings", "method": {"name": "r²SCAN", "program": "dft", "known_error": "In our tests on 74 crystals, none a known magnet or with a U, 83 quadrupole couplings lay typically 10% from the measured ones, but small ones can be far off, and in four salts with nearly degenerate d orbitals Fe's Mössbauer splittings were mostly 1.6 to 3 times too large."}, "notes": ["The gradients are for atoms at rest. Vzz is the tensor's principal value of largest size. A coupling is the size of eQVzz/h, for the isotope's tabulated quadrupole moment Q (Stone, IAEA, INDC(NDS)-0833, 2021). A site's number counts its element's sites in the structure's order.", "The gradients are those of the magnetic state, whose order, uneven filling of the orbitals or slight distortion can give a site a gradient or an asymmetry that the structure's symmetry forbids. Where it makes a site's atoms differ, the largest is given. An NQR line leaves out the hyperfine field of that order, which would split it.", "The remaining notes are on the crystal's structure and ground state.", "r²SCAN puts the magnetic metals Cr, Fe and Co too low in energy beside many of their compounds, so one that has been made can seem unstable, most of all where that element is among its competing phases.", "r²SCAN can give a metal moments that are too large, or that the real one lacks, and can choose the wrong order."], "caution": "Some of these results are doubtful; see the notes after them.", "values": {"sites": {"Fe1": {"Vzz_1e21_V_per_m2": -1.8, "asymmetry": 0.55}, "Fe2": {"Vzz_1e21_V_per_m2": 0.37, "asymmetry": 0.32}, "Fe3": {"Vzz_1e21_V_per_m2": 0.56, "asymmetry": 0.88}, "Fe4": {"Vzz_1e21_V_per_m2": 0.84, "asymmetry": 0.78}, "Co": {"Vzz_1e21_V_per_m2": 0.99, "asymmetry": 0.64, "Vzz_axis": "along a", "isotope": "59Co", "quadrupole_coupling_size_MHz": 10.1, "highest_NQR_line_MHz": 2.06}}}, "structure": {"cell": {"a": 2.846, "b": 4.043, "c": 16.128}, "sites": [["Fe", "2a", 0, 0, 0], ["Fe", "4i", 0, 0, 0.2501], ["Fe", "4j", 0.5, 0, 0.1258], ["Fe", "4j", 0.5, 0, 0.3768], ["Co", "2c", 0.5, 0.5, 0]], "relaxed_in": "r²SCAN", "starting_structure": "a calculated one from the Alexandria database"}, "ground_state": {"method": "r²SCAN", "program": "dft", "energy_above_hull_meV_per_atom": 3, "magnetic_order": "ferromagnetic"}, "notes_on_the_results": {"notes": ["By Löwdin's projections, Co's d orbitals hold 7.78 electrons, and dxy + dx²−y² − (dxz + dyz)/2 − dz² is +0.01, with z along the axis of Vzz. These counts move charge from anions to cations, so they compare only between sites with like neighbours, and to about 0.03 electron. A positive imbalance makes Vzz more positive, but uneven p orbitals, which aren't counted, often outweigh it.", "At Fe1, Fe2, Fe3 and Fe4, a coarser mesh of k-points may change the gradient by up to a quarter, or by 0.04 × 10²¹ V/m² where it is small.", "Where the asymmetry is near 1, Vzz's sign and axis say little."]}, "run_times": {"this_property": ["r²SCAN single point with electric field gradients, 2 runs (8 atoms, spin-polarised): 64 s (2,160 k-points) and 3.5 min (4,480 k-points) on 16 vCPUs.", "r²SCAN single point (8 atoms, 960 k-points, spin-polarised): 42 s on 16 vCPUs (AMD EPYC).", "Together these used 85 vCPU-minutes."]}}